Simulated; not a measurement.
{"material": "amorphous Hf₅₃Zr₄₇ oxynitride with 13% N", "family": "amorphous high-κ oxides", "design": {"base": "Zr", "second": "Hf", "second_percent": 53, "third": null, "third_percent": 0, "fourth": null, "fourth_percent": 0, "nitrogen": 13}, "nominal_atomic_percent": {"Hf": 18.42, "N": 8.48, "O": 56.77, "Zr": 16.33}, "method": "One cell of this glass, which learned potentials quenched from the melt and DFT then relaxed. One cell's values scatter about the glass's. Springs kept the hot anions from pairing. So fast a quench leaves more disorder than a real glass has, and the composition may really crystallise or unmix. VASP then calculated the cells in r²SCAN+rVV10 at one k-point, without spin. A learned potential proposes how the ions follow a strain or a field, and directions in which it slides are pinned. That can leave one cell's modulus a fifth too high. The moduli are Voigt's averages, an upper bound. Neighbours are counted within 1.32 times the cation's usual distance to its three nearest anions, and their means are over the cations. The mean bond length averages each kind of bond's median. The formation energy is from the elements' crystals and molecules, with no correction. The electrons' responses are plain r²SCAN's. The spectrum is of independent electrons on a finer mesh, with the empty bands raised by HSE06's shift. Tauc's line is fitted where α is 30,000 to 200,000 per cm, and no gap is given where it ends well below the cells' lowest transitions. The index is at 633 nm, from ε∞ in a finite field, with that spectrum's dispersion.", "check_against_measurements": {"summary": "Against measurements on dense films and bulk glasses of oxides and oxynitrides, this method's mean error, and its root-mean-square error in a change, were: density 1% low and 5% (45 cases); Young's modulus 18% low and 21% (29 cases); index 1% high and 3% (34 cases); dielectric constant κ 3% low and 37% (76 cases); Tauc gap 13% low and 23% (31 cases, and 1 with no value). Over amorphous materials of all sorts, they were 1% high and 2% for 50 bond lengths, and 1% high and 13% for 53 coordination numbers. No formation energy or thermal conductivity was compared.", "properties": {"density": {"bar": "met", "least_change_taken_as_resolved": "12%"}, "Young's modulus": {"bar": "missed, with an error in a change of 21% (23% among films), against a bar of 11% and 64% for predicting no change", "least_change_taken_as_resolved": "26%"}, "refractive index": {"bar": "missed, with an error in a change of 4.1% among films, against a bar of 3.5% and 19% for predicting no change", "least_change_taken_as_resolved": "7%"}, "dielectric constant κ": {"bar": "missed, with an error in a change of 37% (45% among films), against a bar of 15% and 90% for predicting no change", "least_change_taken_as_resolved": "57%"}, "Tauc gap": {"bar": "missed, with an error in a change of 23%, against a bar of 9% and 39% for predicting no change", "least_change_taken_as_resolved": "26%"}, "mean bond length": {"bar": "missed, with an error in a change of 2.7% among films, against a bar of 2% and 22% for predicting no change", "least_change_taken_as_resolved": "4%"}, "mean coordination number": {"bar": "missed, with an error in a change of 13% (15% among films), against a bar of 10% and 69% for predicting no change", "least_change_taken_as_resolved": "17%"}}}, "known_limit": "In the comparison with measurements, five of nine films with much La or Zr had a calculated κ of 1.6 to 1.8 times the measured one, though two of LaLuO₃ had a third too little. So a rise in κ that comes from adding either may not be real.", "atoms_in_the_cell": {"Hf": 18, "N": 8, "O": 56, "Zr": 16}, "density_g_per_cm3": 7.592, "youngs_modulus_gpa": 134.22, "mean_coordination": 6.206, "mean_bond_length_angstrom": 2.12, "formation_energy_ev_per_atom": -3.381, "static_dielectric_constant": 26.126, "refractive_index": 2.247, "tauc_gap_ev": 3.896, "bulk_modulus_gpa": 121.816, "shear_modulus_gpa": 50.982, "electronic_dielectric_constant": 4.831, "hse06_gap_between_levels_at_gamma_ev": 4.134, "failures": [], "structure_from_the_learned_potential": {"cubic_cell_side_angstrom": 10.758, "positions_angstrom": {"Hf": [[2.866, 0.887, 1.015], [9.891, 6.609, 8.649], [1.49, 4.573, 8.041], [10.69, 3.076, 1.887], [4.836, 7.995, 6.357], [4.259, 4.695, 6.165], [9.308, 3.126, 7.128], [3.136, 8.655, 0.817], [4.816, 6.043, 1.318], [8.998, 9.238, 6.905], [4.731, 3.023, 9.175], [3.083, 7.42, 3.765], [7.53, 4.644, 3.618], [1.002, 6.056, 0.558], [7.754, 8.388, 4.104], [7.2, 5.805, 6.721], [8.572, 6.977, 1.174], [0.481, 9.356, 9.835]], "N": [[1.391, 4.33, 1.463], [8.239, 7.424, 7.667], [4.519, 7.976, 2.28], [9.666, 10.628, 10.466], [5.355, 0.783, 4.555], [8.106, 4.486, 8.039], [4.361, 10.298, 0.422], [5.271, 6.194, 7.5]], "O": [[3.618, 3.27, 4.682], [1.94, 0.712, 5.34], [2.766, 8.725, 9.539], [1.55, 8.749, 4.68], [10.499, 10.484, 6.098], [0.119, 3.044, 5.697], [5.329, 7.089, 10.299], [9.664, 4.043, 3.371], [4.548, 2.81, 7.119], [10.334, 5.041, 10.029], [6.228, 4.582, 5.304], [1.092, 1.8, 0.592], [1.686, 7.798, 2.073], [1.121, 6.253, 4.173], [4.235, 8.99, 4.692], [7.662, 8.703, 0.378], [7.166, 0.929, 0.872], [9.504, 8.035, 5.027], [8.689, 5.254, 5.289], [5.698, 0.969, 8.767], [7.833, 9.869, 8.489], [2.182, 4.77, 6.25], [7.519, 6.69, 2.915], [6.619, 7.485, 5.431], [7.792, 4.747, 1.241], [5.267, 8.843, 8.278], [1.565, 9.991, 0.64], [3.462, 10.671, 7.128], [7.771, 9.983, 5.482], [1.257, 2.357, 3.284], [3.453, 4.62, 8.63], [3.404, 1.71, 9.784], [7.027, 10.013, 2.993], [0.36, 2.941, 8.274], [7.235, 2.655, 3.11], [10.757, 8.484, 7.906], [10.35, 7.637, 10.493], [6.705, 2.89, 10.062], [4.066, 6.435, 5.141], [8.899, 1.797, 8.552], [8.113, 6.373, 10.017], [10.531, 5.347, 7.114], [1.058, 0.096, 8.596], [9.534, 0.778, 3.117], [4.145, 2.315, 1.854], [1.475, 6.316, 9.059], [9.445, 2.686, 0.271], [8.587, 1.924, 5.673], [3.024, 10.629, 2.733], [10.277, 6.379, 2.0], [4.841, 4.252, 0.166], [2.935, 7.956, 7.12], [9.249, 8.681, 2.45], [3.355, 5.618, 2.72], [5.668, 4.617, 2.58], [3.036, 6.556, 0.259]], "Zr": [[0.141, 7.897, 3.458], [0.065, 1.28, 4.745], [8.391, 4.217, 10.105], [10.71, 4.936, 5.02], [1.689, 9.7, 6.569], [6.942, 8.045, 9.299], [2.928, 3.672, 2.817], [4.144, 10.464, 9.094], [7.515, 0.822, 9.603], [4.852, 10.019, 3.036], [0.004, 1.534, 9.709], [6.11, 2.997, 1.379], [3.864, 1.442, 5.687], [3.645, 6.854, 8.92], [8.661, 10.443, 1.496], [7.349, 0.975, 4.377]]}}, "structure_relaxed_by_dft": {"cubic_cell_side_angstrom": 10.75, "positions_angstrom": {"Hf": [[2.821, 0.882, 1.031], [9.888, 6.601, 8.648], [1.489, 4.578, 8.034], [10.685, 3.057, 1.873], [4.833, 8.011, 6.356], [4.254, 4.696, 6.175], [9.297, 3.183, 7.085], [3.137, 8.637, 0.827], [4.839, 6.035, 1.329], [8.987, 9.23, 6.903], [4.72, 3.01, 9.171], [3.085, 7.415, 3.777], [7.533, 4.626, 3.616], [1.022, 6.059, 0.576], [7.741, 8.389, 4.098], [7.198, 5.809, 6.719], [8.567, 6.959, 1.186], [0.483, 9.344, 9.825]], "N": [[1.402, 4.322, 1.467], [8.233, 7.43, 7.669], [4.526, 7.966, 2.283], [9.654, 10.617, 10.414], [5.361, 0.798, 4.518], [8.092, 4.51, 8.057], [4.347, 10.297, 0.434], [5.271, 6.198, 7.504]], "O": [[3.622, 3.271, 4.684], [1.941, 0.713, 5.352], [2.755, 8.723, 9.546], [1.547, 8.751, 4.674], [10.489, 10.474, 6.091], [0.134, 3.034, 5.67], [5.33, 7.084, 10.306], [9.673, 4.054, 3.353], [4.572, 2.796, 7.111], [10.332, 5.036, 10.034], [6.202, 4.601, 5.29], [1.063, 1.805, 0.559], [1.688, 7.78, 2.068], [1.147, 6.263, 4.179], [4.229, 8.991, 4.688], [7.651, 8.698, 0.389], [7.156, 0.911, 0.856], [9.486, 7.994, 5.033], [8.687, 5.138, 5.337], [5.668, 0.973, 8.769], [7.798, 9.876, 8.458], [2.167, 4.758, 6.229], [7.513, 6.668, 2.955], [6.617, 7.498, 5.447], [7.777, 4.806, 1.249], [5.234, 8.82, 8.302], [1.551, 9.989, 0.646], [3.496, 10.628, 7.094], [7.778, 9.979, 5.47], [1.278, 2.335, 3.253], [3.467, 4.612, 8.578], [3.378, 1.715, 9.791], [7.026, 10.013, 2.986], [0.36, 2.948, 8.232], [7.254, 2.648, 3.081], [10.741, 8.481, 7.908], [10.35, 7.63, 10.502], [6.681, 2.891, 10.064], [4.06, 6.443, 5.168], [8.877, 1.842, 8.522], [8.117, 6.38, 10.011], [10.525, 5.336, 7.11], [1.104, 0.099, 8.598], [9.536, 0.77, 3.097], [4.143, 2.275, 1.863], [1.48, 6.309, 9.068], [9.42, 2.685, 0.267], [8.578, 1.942, 5.66], [2.998, 10.597, 2.739], [10.272, 6.377, 2.019], [4.807, 4.237, 0.176], [2.921, 7.943, 7.123], [9.228, 8.669, 2.463], [3.371, 5.627, 2.727], [5.653, 4.57, 2.584], [3.056, 6.539, 0.262]], "Zr": [[0.138, 7.897, 3.465], [0.077, 1.269, 4.727], [8.375, 4.23, 10.103], [10.732, 4.924, 5.005], [1.691, 9.69, 6.557], [6.933, 8.041, 9.299], [2.957, 3.683, 2.816], [4.098, 10.474, 9.095], [7.509, 0.845, 9.571], [4.85, 10.023, 3.015], [10.741, 1.545, 9.661], [6.076, 2.953, 1.388], [3.869, 1.441, 5.679], [3.649, 6.859, 8.913], [8.654, 10.421, 1.466], [7.365, 0.978, 4.362]]}}, "run_times": ["melt and quench on the learned potential PET-MAD-S 1.6, 6 runs (98 to 103 atoms): 3,964 to 7,772 s each on 4 vCPUs (AMD EPYC, Intel Xeon).", "r²SCAN+rVV10 relaxation in VASP, 6 runs (98 to 103 atoms): 253 to 868 s each on 16 vCPUs (AMD EPYC, Intel Xeon).", "r²SCAN response to a field in VASP, 4 runs (98 to 103 atoms): 1,109 to 1,360 s each on 16 vCPUs (AMD EPYC, Intel Xeon).", "r²SCAN+rVV10 force constants in VASP, 4 runs (98 to 103 atoms): 480 to 916 s each on 16 vCPUs (AMD EPYC, Intel Xeon).", "r²SCAN+rVV10 elastic constants in VASP, 6 runs (98 to 103 atoms): 768 to 1,756 s each on 16 vCPUs (AMD EPYC, Intel Xeon).", "HSE06 levels in VASP, 4 runs (98 to 103 atoms): 182 to 345 s each on 16 vCPUs (AMD EPYC, Intel Xeon).", "r²SCAN optical spectrum in VASP, 4 runs (98 to 103 atoms): 581 to 946 s each on 16 vCPUs (AMD EPYC)."]}